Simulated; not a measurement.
{"formula": "C10H2F4", "space_group": "P2_1/c", "property": "effective masses", "method": {"name": "r²SCAN+rVV10 without spin–orbit coupling or phonons, as the bare bands' conductivity masses, averaged over each edge's carriers at 300 K", "program": "The DFT code and BoltzTraP2 26.3.1"}, "notes": ["A carrier's mass is the harmonic mean over directions.", "The distance to the next band is the least at one k-point, among the states within 0.1 eV of the edge.", "Coordinates of k are in the reciprocal axes of the conventional cell.", "The remaining notes are on the crystal's structure and ground state.", "In a crystal of molecules, the gap in r²SCAN+rVV10 was typically 35 to 45% narrower than by G₀W₀ in our tests."], "values": {"electron_mass_mₑ": 4.1, "electron_masses_by_direction_mₑ": {"along c": 1.5, "along b": 34, "normal to the bc plane": 41}, "electron_density_of_states_mass_mₑ": 11, "effective_density_of_conduction_states_at_300_K_per_cm3": 9.1e+20, "conduction_bottom_at": "near k = (0.41, 0, −0.54)", "distance_to_the_next_conduction_band_eV": 0.0, "hole_mass_mₑ": 4.0, "hole_masses_by_direction_mₑ": {"along b": 3.4, "at 20° from c": 3.5, "at 17° from [101]": 5.8}, "hole_density_of_states_mass_mₑ": 3.9, "effective_density_of_valence_states_at_300_K_per_cm3": 1.9e+20, "valence_top_at": "Γ", "distance_to_the_next_valence_band_eV": 0.0}, "structure": {"cell": {"a": 6.003, "b": 11.406, "c": 5.562, "beta": 101.17}, "sites": [["C", "4e", 0.0845, 0.1016, 0.1185], ["C", "4e", 0.1126, 0.5524, 0.3249], ["C", "4e", 0.1937, 0.0505, 0.9486], ["C", "4e", 0.2238, 0.6032, 0.1495], ["C", "4e", 0.3221, 0.6464, 0.0018], ["H", "4e", 0.4084, 0.686, 0.8724], ["F", "4e", 0.17, 0.1989, 0.232], ["F", "4e", 0.3806, 0.1008, 0.9006]], "relaxed_in": "r²SCAN+rVV10", "starting_structure": "a measured one from the Crystallography Open Database"}, "ground_state": {"method": "r²SCAN+rVV10", "program": "dft", "energy_above_hull_meV_per_atom": 579, "magnetic_order": "none"}, "notes_on_the_results": {"notes": ["The conduction band comes within 0.02 eV of its bottom at the zone-boundary point k = (0.5, 0.5, −0.5) too.", "The remaining notes are on the crystal's structure and ground state.", "Its volume ends 6% smaller than in the measured structure from which it began. The calculation leaves out thermal and zero-point expansion."], "on_the_method": {"known_error": "We have no test on crystals of molecules or on bands as narrow as its electrons' and holes', whose masses depend strongly on the functional, and whose real carriers often hop as small polarons."}}, "run_times": {"this_property": ["r²SCAN+rVV10 single point with band energies, 5 runs (32 atoms, 24 k-points): from 11 s (bands at 50 k-points) to 24 s (bands at 320 k-points) on 16 vCPUs (AMD EPYC), summing to 84 s.", "r²SCAN+rVV10 single point with band energies (32 atoms, 24 k-points, bands at 1 k-point): 8 s on 4 vCPUs (AMD EPYC).", "BoltzTraP2, band interpolation and Boltzmann transport (32 atoms, 6 bands, 562 irreducible k-points): 5 s on 4 vCPUs (Intel Xeon).", "Together these used 23 vCPU-minutes."]}}